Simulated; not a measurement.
{"formula": "ScNi2Sn", "space_group": "Fm-3m", "property": "shifts of the vibrations at Γ with pressure", "method": {"name": "harmonic modes at Γ, from force constants by perturbation theory in r²SCAN, in cells with 2% less and more volume, with the shape and atoms relaxed", "program": "The DFT code, with our own scripts for the modes and their slopes", "known_error": "In our only test on a metal, Sb, the slope was nearly twice the measured one, while in 14 insulators without moments, half of 62 measured slopes, all under 10 cm⁻¹ per GPa, were met within 0.4."}, "notes": ["A Grüneisen parameter is −d ln ν/d ln V, and a slope is that times the frequency over the bulk modulus, both at zero pressure and 0 K.", "In our tests, two codes' Grüneisen parameters differed by up to 0.15 for lines above 170 cm⁻¹, and mostly by up to 0.4 for those from 90 to 150, and none under 90 was compared. For a line near 90 cm⁻¹ that pressure softens fast, they were −5.9 and −4.4.", "In our tests on 20 non-magnetic metals in r²SCAN, 1.5 times the k-points along each axis changed the highest line's Grüneisen parameter by 3% or less in 18, and by 10 and 14% in the other two.", "The k-points can move a metal's low modes far: in our tests a denser mesh raised one by half in one metal, and made a large imaginary one real in another.", "The values leave out spin–orbit coupling."], "caution": "Some of these results are doubtful; see the notes after them.", "structure": {"cell": {"a": 6.21}, "sites": [["Sc", "4a", 0, 0, 0], ["Ni", "8c", 0.25, 0.25, 0.25], ["Sn", "4b", 0.5, 0.5, 0.5]], "relaxed_in": "r²SCAN", "starting_structure": "a measured one from the Crystallography Open Database"}, "values": {"highest_mode_slope_cm-1_per_GPa": 3.1, "highest_mode_gruneisen_parameter": 1.79, "least_gruneisen_parameter_of_modes_from_50_cm-1": 1.79, "modes": [{"frequency_cm-1": 94, "symmetry": "T2g", "allowed_in": "Raman", "gruneisen_parameter": 5.1, "slope_cm-1_per_GPa": 3.4, "kinetic_energy_and_motion": "Ni 100%"}, {"frequency_cm-1": 179, "symmetry": "T1u", "allowed_in": "infrared", "gruneisen_parameter": 2.22, "slope_cm-1_per_GPa": 2.8, "kinetic_energy_and_motion": "Sn 52%, Ni 47%"}, {"frequency_cm-1": 248, "symmetry": "T1u", "allowed_in": "infrared", "gruneisen_parameter": 1.79, "slope_cm-1_per_GPa": 3.1, "kinetic_energy_and_motion": "Sc 84%"}], "bulk_modulus_GPa": 141}, "ground_state": {"method": "r²SCAN", "program": "dft", "energy_above_hull_meV_per_atom": 5, "magnetic_order": "none"}, "notes_on_the_results": {"notes": ["If it's really a metal, free electrons largely hide the infrared lines.", "A separate calculation of its harmonic spectrum, by frozen waves, found no imaginary mode at its own wavevectors."]}, "run_times": {"this_property": ["r²SCAN relaxation in a fixed cell, 3 runs (4 atoms, 15×15×15 k-mesh, 1 step): 8 to 9 s each on 4 vCPUs (AMD EPYC), summing to 25 s.", "r²SCAN DFPT Γ-point phonons with their ground state, 3 runs (4 atoms, 15×15×15 k-mesh): 2.1 to 2.9 min each on 16 vCPUs (AMD EPYC), summing to 7.2 min.", "Together these used 2.0 vCPU-hours."]}}